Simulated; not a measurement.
{"formula": "Mg3Ag4Ge", "space_group": "I4/mmm", "property": "orbital make-up of the electronic states", "method": {"name": "r²SCAN, with Löwdin's projections of the states", "program": "our DFT code", "known_error": "In our tests on 61 crystals, our DFT code and VASP agreed within 0.05 eV on a centre and 1 point on a share nine times in ten, but another choice of orbitals often changes a share by 10 to 60% of itself, and typically moves a centre by 0.1 eV, or by 0.3 for an early metal's d and 0.7 for a metal's p."}, "notes": ["Our DFT code projects the states on free atoms' orbitals, made orthogonal by Löwdin's method, and our own script averages over energy, so counts and shares are approximate.", "A shell's centre is the mean energy of the middle 80% of its filled states, over all its element's atoms, and its marks are the means around their 10% and 90% points. Its count includes its share of the bonds, so a formally empty shell has one too.", "Energies are from the Fermi level, and states are counted down to −12 eV, or −17 for Ge 4s and Ge 4p. A shell may have gaps between its marks, so its centre is a mean and needn't be a level. Weight in a distant band can pull a mark far out, and the centre too.", "Densities of states are of both spins, and are converged to about 5%, except beside narrow peaks and in dips. Those at the Fermi level are averaged over about 0.1 eV, so beside a steep edge they take in its tail."], "caution": "Some of these results are doubtful; see the notes after them.", "structure": {"cell": {"a": 4.426, "c": 14.512}, "sites": [["Mg", "2a", 0, 0, 0], ["Mg", "4e", 0, 0, 0.2498], ["Ag", "8g", 0, 0.5, 0.1252], ["Ge", "2b", 0, 0, 0.5]], "relaxed_in": "r²SCAN", "starting_structure": "a calculated one from the Alexandria database"}, "values": {"filled_shells": {"Ag 4d": {"electrons_per_atom": 9.9, "centre_eV": -5.53, "lower_mark_eV": -6.3, "upper_mark_eV": -4.6}, "Ge 4s": {"electrons_per_atom": 1.8, "centre_eV": -8.44, "lower_mark_eV": -10.2, "upper_mark_eV": -2.4}, "Ge 4p": {"electrons_per_atom": 3.7, "centre_eV": -3.19, "lower_mark_eV": -6.5, "upper_mark_eV": -0.7}}, "states_at_the_fermi_level_per_eV_per_atom": 0.22, "mean_states_per_eV_per_atom_in_ranges_from_the_fermi_level": {"−1.5 to 0 eV": 0.27, "−0.3 to 0 eV": 0.22, "0 to 0.3 eV": 0.24, "0 to 1.5 eV": 0.27}, "shares_at_the_fermi_level_percent": {"Ge 4p": 26, "Ag 4d": 7, "Ge 4s": 3, "the rest": 64}, "states_at_the_fermi_level_per_eV_per_atom_of_its_element": {"Ag 4d": 0.03, "Ge 4s": 0.055, "Ge 4p": 0.47}}, "ground_state": {"method": "r²SCAN", "program": "our DFT code", "energy_above_hull_meV_per_atom": 101, "magnetic_order": "none"}, "notes_on_the_results": {"notes": ["Within 1.5 eV of the Fermi level the density of states, per eV and atom and averaged over about 0.1 eV, is highest (0.32) at the lower end of that range. Within 1.5 eV of the Fermi level it is lowest (0.22) at −0.05 eV.", "The rest of the states lies in shells that aren't named, such as most elements' outer s, or in no orbital, as between the atoms. At the Fermi level it is so large that the named shells are a poor description. Most metals' empty p shells aren't projected on, so their neighbours' counts and shares take in part of that weight."]}, "run_times": {"this_property": ["Our DFT code, r²SCAN single point with density of states (8 atoms, 9×9×9 k-mesh, 16×16×16 k-mesh for the density of states): 16 s on 16 vCPUs (AMD EPYC)."]}}